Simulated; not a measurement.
{"step": "CH3NCH2CHN(CH2)CH3* → CH3NCH2CH* + CH3NCH2*", "face": "NiSi(111)", "about": "Part of a network of reactions for the thermal atomic layer deposition of NiSi on itself. The slab was cut from the crystal at rev-vdW-DF2's lattice (a = 5.156, b = 3.364, c = 5.600 Å), and is 8.2 Å thick, with its lowest 57% of atoms held and Ni and Si outermost. In rev-vdW-DF2 it had the lowest surface energy, by only 1 to 3%, of 39 endings of 9 low-index faces that aren't polar, each in its smallest cell, at chemical potentials midway between those of the film's equilibria with its two neighbouring solids. In rev-vdW-DF2's tests of this slab with Cl, CO and an adatom, a finer k-mesh than the energies' moved an energy of adsorption by up to 0.01 eV (0.8%), a wider cell (where the site was the same) by 0.009 eV (0.7%), and more held layers by 0.03 eV (2.3%), where the percentages are of those energies' mean size.", "method": "Plane-wave PAW DFT in our DFT code. rev-vdW-DF2 made the structures and vibrations, from starts that learned potentials proposed, and r²SCAN+rVV10, optB88-vdW and RPBE are single points on those structures. optB88-vdW is close kin to rev-vdW-DF2, so their agreement shows little, and RPBE has no dispersion, so it binds large fragments too weakly. A star marks what is adsorbed. Each fragment is alone in its cell on a clean face, where a film that grows is crowded and rough. Energies are electronic, with no zero-point energy unless they say so. The slab is Ni42Si48, with its lowest 51 atoms held, in a cell of 1.16 nm² by 25 Å, with a dipole correction. Its k-mesh is 2×2 shifted for structures and 3×3 shifted for energies, which are extrapolated from a Gaussian smearing of 0.2 eV. Each energy had a search for lower electronic states. rev-vdW-DF2's also tested for a magnet, and the other methods have spin only where it found one. Wavenumbers are with the slab held still, so by the reduced mass the stretch of a bond to one of its atoms is too low, by up to about half where that atom is much the lighter. Reactants and products are each at their lowest found, and apart, from runs that aren't among those timed here. Atoms count as bonded within 1.22 times the sum of their covalent radii plus 0.1 Å, and hollows of different stacking aren't told apart.", "search": "The learned potential PET-MAD began 18 scans and 40 guesses with the bonds half made, and refined the lowest, which it also tried at 24 other places. Another learned potential climbed from 32 copies of the lowest tops. DFT tried 4 of the lowest paths, and a lower one may exist. Moves between sites and conformers are taken to be faster than the step. One calculator jumped between all these structures, which is the likely cause of any warning on its trajectory's energy.", "known_errors": ["Against 15 barriers of small molecules on Ru, Rh, Ir and NiAl, derived from measurements (three are those of functionals that match molecular beams, one of them RPBE), the mean absolute error was 0.41 eV (46% of the mean size) in rev-vdW-DF2, 0.50 (55%) in r²SCAN+rVV10, 0.35 (39%) in optB88-vdW and 0.16 (18%) in RPBE. On average rev-vdW-DF2 put the 7 from the gas 0.56 eV (77%) too low, the 5 splittings on the surface 0.29 eV (31%) too low and the 3 recombinations 0.28 eV (22%) too high. In rev-vdW-DF2, 29 differences between them of over 0.2 eV (0.87 on average) were 58% off, and 86% had the right sign. So rev-vdW-DF2 missed our pass mark (0.2 eV and 25%, with differences under 50% off and 85% right in sign). RPBE met it. Trends between faces are barely tested. No measured case had a halogen, a precursor or a large ligand, or was on Mo or a silicide.", "A random 162 steps were searched again on PET-MAD alone, about three times as hard and from another seed. In rev-vdW-DF2 its top was over 0.1 eV lower (about 14% of a typical barrier) in 24, and that much higher in 11. Only 10 of the lower ones were converged saddles that lead to the products, and those were at most 0.5 eV lower.", "As a test of the program alone, VASP made r²SCAN+rVV10 single points on the same structures for 1099 steps of smaller fragments without spin. Its barriers differed from our DFT code's by a mean 0.004 eV (0.6% of their mean size), and by at most 0.03."], "outcome": "The top is a saddle that was converged on DFT's forces, with a negative curvature along its mode. DFT relaxations from its two sides gave the structures before and after it. Those could stop at 0.05 eV/Å, so either may be a shelf and no true minimum.", "top_above_the_reactants_eV": {"rev-vdW-DF2": 0.95, "r²SCAN+rVV10": 1.07, "optB88-vdW": 0.87, "RPBE": 0.87, "range": "0.20 eV, 21% of their mean size (0.20 eV without RPBE)"}, "reaction_energy_eV": {"rev-vdW-DF2": -1.42, "r²SCAN+rVV10": -1.58, "optB88-vdW": -1.43, "RPBE": -1.52, "range": "0.16 eV, 11% of their mean size (0.16 eV without RPBE)", "signs": "agree"}, "rates": {"about": "By transition-state theory, at kT/h over the highest in free energy of the top and the two sides, with no tunnelling, diffusion or count of equivalent paths. Where two fragments meet, a constant is per site, and is to be multiplied by both coverages. The adsorbate's atoms vibrate harmonically on a rigid slab, with imaginary modes and those under 50 cm⁻¹ raised to that, which understates the entropy of what is loosely bound.", "°C": [200, 300, 400], "forward": {"rev-vdW-DF2_zero_point_change_to_the_top_eV": -0.13, "rev-vdW-DF2_prefactor_over_the_top_at_300_°C_per_s": "4.2e+13", "log10_rate_constant_per_s": {"rev-vdW-DF2": [4.7, 6.4, 7.5], "r²SCAN+rVV10": [3.4, 5.3, 6.6], "optB88-vdW": [5.6, 7.1, 8.2], "RPBE": [5.5, 7.0, 8.1], "range": [2.2, 1.8, 1.6], "range_without_RPBE": [2.2, 1.8, 1.6]}}, "backward": {"rev-vdW-DF2_zero_point_change_to_the_top_eV": -0.07, "rev-vdW-DF2_prefactor_over_the_top_at_300_°C_per_s": "1.4e+13", "log10_rate_constant_per_s": {"rev-vdW-DF2": [-11.5, -7.2, -4.1], "r²SCAN+rVV10": [-14.5, -9.6, -6.2], "optB88-vdW": [-10.7, -6.5, -3.5], "RPBE": [-11.7, -7.3, -4.2], "range": [3.8, 3.1, 2.7], "range_without_RPBE": [3.8, 3.1, 2.7]}}}, "in_rev-vdW-DF2": {"apart": {"CH3NCH2CHN(CH2)CH3*": "C to 1 Si (×2); N to 1 Ni; N to 1 Si", "CH3NCH2*": "C to 1 Si; N to 2 Si", "CH3NCH2CH*": "C to 2 Si; N to 1 Si"}, "along_the_path": {"before": {"eV_against_the_top_on_the_structures_mesh": -0.87, "parting_N4–C9_Å": 1.53, "bonded": "C to 1 Si (×2); N to 1 Si (×2)"}, "top": {"eV_against_the_top_on_the_structures_mesh": 0.0, "parting_N4–C9_Å": 2.29, "bonded": "C to 1 Si (×2); N to 1 Si (×2)"}, "after": {"eV_against_the_top_on_the_structures_mesh": -0.97, "parting_N4–C9_Å": 3.58, "bonded": "C to 1 Si; N to 1 Si (×2); C to 2 Ni and 1 Si"}}, "at_the_top": {"bonds_to_the_slab_Å": {"C1–Si(s)": [1.95], "N4–Si(s)": [1.88], "C9–Si(s)": [1.85], "N14–Si(s)": [1.78]}, "own_bonds_Å": {"C1–N4": 1.48, "N4–C5": 1.47, "C9–C11": 1.52, "C11–N14": 1.49, "N14–C15": 1.46}, "bader_charge_e": -2.38, "bader_charges_e": {"C1": -0.32, "N4": -1.19, "C5": 0.31, "C9": -0.66, "C11": 0.33, "N14": -1.34, "C15": 0.34}, "work_function_eV": {"clean": 4.92, "with_it": 3.83}, "largest_move_of_a_slab_atom_Å": 0.33, "wavenumbers_cm-1": "259i 51 110 130 150 175 196 233 246 256 298 317 344 387 446 505 572 609 684 765 863 876 908 981 1047 1058 1071 1089 1105 1122 1145 1195 1201 1252 1282 1379 1393 1395 1412 1421 1426 1434 1443 2863 2864 2866 2902 2925 2935 2941 2963 2994 3005 3026", "structure_Å": "C1 0.00 0.00 1.70; H2 0.58 -0.49 2.51; H3 -0.19 1.04 2.04; N4 -1.30 -0.69 1.52; C5 -2.17 -0.58 2.70; H6 -1.67 -1.01 3.58; H7 -2.41 0.48 2.92; H8 -3.11 -1.11 2.51; C9 -0.67 -2.89 1.47; H10 0.12 -2.54 2.14; C11 -1.53 -4.02 2.03; H12 -2.54 -3.98 1.59; H13 -1.64 -3.93 3.12; N14 -0.94 -5.35 1.74; C15 -0.15 -5.91 2.84; H16 0.16 -6.93 2.58; H17 -0.75 -5.96 3.76; H18 0.77 -5.32 3.05; Si(s) 0.99 0.13 0.03; Si(s) -2.10 -0.42 -0.15; Si(s) -0.35 -2.82 -0.36; Si(s) -0.65 -5.94 0.09"}}, "run_times": ["a search for a fragment's poses with the learned potential PET-MAD (108 atoms): 1,412 s on 16 vCPUs (AMD EPYC).", "a search for a step's saddles with the learned potential PET-MAD (108 atoms): 818 s on 16 vCPUs (AMD EPYC).", "rev-vdW-DF2 search for a saddle and its ends in our DFT code, with the learned potential PET-MAD choosing the steps, 2 runs (108 atoms): 590 to 1,538 s each on 16 vCPUs (AMD EPYC).", "rev-vdW-DF2 relaxation of a slab in our DFT code (90 atoms): 40 s on 16 vCPUs (AMD EPYC).", "rev-vdW-DF2 single point on a slab in our DFT code, with a search for lower electronic states, 3 runs (90 to 108 atoms): 27 to 399 s each on 16 vCPUs (AMD EPYC).", "r²SCAN+rVV10 single point on a slab in our DFT code, with a search for lower electronic states, 2 runs (90 to 108 atoms): 126 to 235 s each on 16 vCPUs (AMD EPYC).", "optB88-vdW single point on a slab in our DFT code, with a search for lower electronic states, 2 runs (90 to 108 atoms): 44 to 68 s each on 16 vCPUs (AMD EPYC).", "RPBE single point on a slab in our DFT code, with a search for lower electronic states, 2 runs (90 to 108 atoms): 29 to 66 s each on 16 vCPUs (AMD EPYC).", "searches for saddles and their ends with a learned potential, and not DFT (108 atoms): 26 s on one shared H100.", "rev-vdW-DF2 force constants of an adsorbate by finite differences in our DFT code, 3 runs (108 atoms): 755 to 863 s each on 16 vCPUs (AMD EPYC)."]}